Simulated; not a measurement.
{"formula": "Ti2Cu2Zn", "space_group": "I4/mmm", "property": "magnetic ground state among collinear orders", "method": {"name": "r²SCAN", "program": "dft", "known_error": "On metals with no moment on V to Ni or in an f shell in our tests, it told rightly whether a magnet has a net moment or is an antiferromagnet in 4 of 7, gave moments to 7 of 18 that have no magnetic order, and made weak magnets' moments several times too large. Its competing phases and elements may have used any of our builds. Put on one zero, their energies agreed within 0.13 meV per atom in nine of ten, but about one magnetic run in fifty ended in another state."}, "values": {"magnetic_order": "none", "kind_of_order_is_decided_in_this_method": true, "net_moment_μB_per_formula_unit": 0.0}, "structure": {"cell": {"a": 2.988, "c": 15.776}, "sites": [["Ti", "4e", 0, 0, 0.1924], ["Cu", "4e", 0, 0, 0.41], ["Zn", "2a", 0, 0, 0]], "relaxed_in": "r²SCAN", "starting_structure": "a calculated one from the Alexandria database"}, "ground_state": {"method": "r²SCAN", "program": "dft", "energy_above_hull_meV_per_atom": 49}, "notes_on_the_results": {"notes": ["No lower state came from starting with parallel spins."]}}